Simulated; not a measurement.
{"formula": "LiAl3", "space_group": "Pm-3m", "property": "electric field gradients and quadrupole couplings", "method": {"name": "r²SCAN", "program": "dft", "known_error": "In our tests on 74 crystals, 83 quadrupole couplings of various elements lay typically 10% from the measured ones, and within 25% four times in five, though small ones can be far off."}, "notes": ["The gradients are for atoms at rest. Vzz is the tensor's principal value of largest size. A coupling is the size of eQVzz/h, for the isotope's tabulated quadrupole moment Q (Stone, IAEA, INDC(NDS)-0833, 2021)."], "structure": {"cell": {"a": 4}, "sites": [["Li", "1a", 0, 0, 0], ["Al", "3c", 0, 0.5, 0.5]], "relaxed_in": "r²SCAN", "starting_structure": "a calculated one from the Materials Project"}, "values": {"sites": {"Li": {"Vzz_1e21_V_per_m2": 0.0}, "Al": {"Vzz_1e21_V_per_m2": -0.36, "asymmetry": 0.0, "Vzz_axis": "along ⟨100⟩", "isotope": "27Al", "quadrupole_coupling_size_MHz": 1.26, "highest_NQR_line_MHz": 0.378}}}, "ground_state": {"method": "r²SCAN", "program": "dft", "energy_above_hull_meV_per_atom": 12, "magnetic_order": "none"}, "notes_on_the_results": {"notes": ["Among the atoms of Al, Vzz lies along 3 different directions.", "By Löwdin's projections, Al's p orbital along the axis of Vzz holds 0.70 electrons, and the two across it 0.78 each on average. These counts move charge from anions to cations, so they compare only between sites with like neighbours, and to about 0.03 electron. In our tests an imbalance of under 0.2 electron followed the gradient poorly."]}, "run_times": {"this_property": ["r²SCAN single point with electric field gradients, 2 runs (4 atoms): 5 s (6,912 k-points) and 8 s (16,384 k-points) on 4 vCPUs (AMD EPYC).", "r²SCAN single point (4 atoms, 3,456 k-points): 3 s on 4 vCPUs (AMD EPYC).", "Together these used 64 vCPU-seconds."]}}